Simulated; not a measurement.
{"material": "amorphous Al₈₀B₂₀ oxide", "nominal_atomic_percent": {"Al": 32.0, "B": 8.0, "O": 60.0}, "how_its_cells_were_made": "The learned potential PET-MAD-S 1.6 cooled 6 melts of about 100 atoms (starting temperature 3400 to 4000 K) at 93 to 110 K/ps, with its pressure corrected to DFT's, to 45% of their starting temperature, and then to 300 K in a few ps. VASP, in r²SCAN+rVV10 without spin, then relaxed each glass's atoms and volume at 0 K. Springs kept the hot anions from pairing. So fast a quench leaves more disorder than a real glass has, and the composition may really crystallise or unmix.", "cell": "Number 3 of 6. One cell's values scatter about the glass's.", "atoms_in_the_cell": {"Al": 32, "B": 8, "O": 60}, "structure": {"method": "A learned potential's quench, last relaxed in r²SCAN+rVV10 by our DFT code.", "cubic_cell_side_angstrom": 10.248, "positions_angstrom": {"Al": [[6.07, 8.11, 6.64], [3.62, 6.02, 0.54], [0.23, 6.36, 3.65], [3.53, 10.23, 7.84], [2.88, 4.88, 2.99], [0.1, 3.99, 2.11], [6.38, 0.18, 2.42], [3.46, 7.23, 3.49], [0.8, 5.05, 6.54], [7.95, 5.65, 1.53], [8.8, 1.39, 9.34], [10.04, 1.28, 2.16], [3.89, 1.85, 3.25], [6.65, 7.56, 3.89], [1.99, 3.46, 0.03], [9.43, 4.54, 9.39], [9.95, 9.75, 6.92], [9.09, 8.91, 3.24], [4.49, 9.5, 4.64], [8.24, 7.32, 8.71], [7.18, 0.73, 5.17], [5.7, 1.6, 9.92], [3.84, 5.8, 6.31], [6.42, 9.35, 9.66], [7.35, 2.71, 2.48], [5.65, 4.78, 2.76], [2.02, 8.03, 9.76], [0.92, 0.13, 9.69], [8.92, 6.97, 5.95], [2.99, 3.21, 7.23], [3.68, 9.42, 1.49], [1.31, 2.81, 4.63]], "B": [[2.4, 0.69, 5.81], [9.44, 8.43, 0.49], [10.03, 0.7, 4.82], [5.43, 4.38, 9.18], [1.84, 5.45, 8.46], [6.78, 3.47, 5.3], [2.26, 1.16, 1.14], [7.17, 5.0, 7.27]], "O": [[2.17, 6.3, 9.52], [6.82, 2.26, 5.88], [10.08, 0.07, 3.47], [5.09, 0.62, 3.68], [0.97, 0.19, 5.77], [2.76, 4.52, 1.17], [8.74, 3.05, 8.98], [9.56, 8.16, 1.78], [2.03, 1.71, 10.01], [2.65, 1.59, 4.63], [8.5, 5.95, 10.07], [3.31, 9.01, 3.19], [3.4, 7.87, 0.61], [7.19, 0.71, 9.37], [3.34, 9.84, 5.98], [4.18, 3.58, 3.16], [7.03, 4.64, 5.97], [2.21, 5.95, 7.13], [6.63, 3.67, 3.91], [8.17, 5.98, 7.45], [1.82, 6.58, 2.93], [1.54, 3.54, 6.18], [5.01, 3.08, 9.41], [1.95, 9.98, 0.95], [5.01, 7.83, 4.28], [7.54, 1.16, 3.45], [10.04, 2.07, 4.66], [3.63, 1.13, 1.62], [0.33, 5.25, 8.23], [8.21, 8.54, 10.1], [3.36, 5.8, 4.62], [4.3, 6.02, 2.3], [4.64, 7.22, 6.86], [2.18, 9.39, 8.61], [4.83, 0.16, 9.01], [9.4, 8.11, 7.29], [6.85, 6.28, 2.78], [0.3, 8.48, 9.91], [8.88, 0.13, 5.6], [9.11, 2.77, 2.21], [5.57, 9.43, 1.09], [10.03, 5.66, 5.33], [6.32, 1.67, 1.38], [6.7, 8.21, 8.3], [6.5, 4.58, 8.33], [7.33, 9.0, 3.16], [1.42, 1.94, 2.05], [2.77, 1.45, 7.12], [0.36, 4.07, 0.39], [10.0, 0.51, 8.33], [4.27, 4.15, 6.65], [1.29, 4.1, 3.45], [7.27, 7.4, 5.52], [6.02, 9.73, 5.81], [2.37, 4.08, 8.68], [9.71, 0.72, 0.52], [9.61, 7.75, 4.39], [4.9, 5.47, 9.78], [9.46, 5.47, 2.48], [6.88, 4.21, 1.52]]}}, "density": {"method": "The volume that VASP's r²SCAN+rVV10 gave after the learned potential's quench.", "known_error": "It was 4% from the measured density (root mean square) in 45 oxide glasses and dense films.", "g_per_cm3": 2.95}, "thermal_conductivity": {"method": "Calculated by the harmonic theory of Allen and Feldman, in r²SCAN+rVV10 without spin, by our plane-wave PAW DFT code. That relaxed the cell's atoms again at its volume, to 0.003 eV/Å, and found its force constants by perturbation theory, at 500 eV and Γ. They were interpolated to 4×4×4 wavevectors, with the long-ranged forces of the Born charges. A mode's diffusivity sums its couplings to the others by the heat flux, and we gave that sum's delta function a Gaussian's standard deviation of 1.6 meV, which is four spacings of the lower half of the modes. The modes have Bose–Einstein statistics, and the structure is frozen at every temperature. Anharmonicity, the long free paths of sound waves, any electrons' heat and a film's interfaces are left out.", "known_error": "It usually reads low, and it failed its check on films. For about 55 bulk oxide glasses at room temperature, it gave a median 0.8 of the measured value, and 0.65 to 1.1 for eight in ten. About a quarter of those were measured as diffusivities, which we multiplied by our own heat capacities. For 19 oxide and nitride films the median was 0.8 too, but that range was 0.5 to 1.6, and it predicted the changes between one laboratory's films no better than assuming none. In–Zn and In–Ga–Zn oxides read 0.45 to 0.75, and no oxide of Hf or Zr could be checked. Other temperatures are nearly unchecked, and the cold values can be much lower still, as Si₃N₄'s was at 100 K.", "at_300_k_w_per_m_k": 1.3, "along_x_y_and_z_at_300_k_w_per_m_k": [1.25, 1.37, 1.29], "by_temperature_w_per_m_k": {"100 K": 0.505, "150 K": 0.791, "200 K": 1.01, "250 K": 1.18, "300 K": 1.3, "400 K": 1.47, "500 K": 1.56, "600 K": 1.62}}, "dielectric_response": {"method": "Perturbation theory in r²SCAN+rVV10 by our DFT code, on a shifted 2×2×2 mesh, with the ions' part from the harmonic modes at Γ. One soft mode can dominate that part in a cell.", "known_error": "These weren't themselves checked against measurements. In 356 oxide cells both constants were a median 2% above those of a method in VASP, whose static constant erred by about 25% against measured oxides. That one was 1.6 to 1.8 times too high for five of nine films with much La or Zr, and only 0.4 to 0.6 of the four highest measured constants, those of Nb₂O₅, SrTa₂O₆, LaLuO₃ and a bismuth borate.", "electronic_dielectric_constant": 2.71, "static_dielectric_constant": 7.34, "mean_born_charges_e": {"Al": 2.75, "B": 2.36, "O": -1.78}}, "run_times": ["r²SCAN+rVV10 relaxation, perturbation theory with a field and Allen–Feldman sums in our DFT code (100 atoms): 327 s on 16 vCPUs (AMD EPYC)."]}